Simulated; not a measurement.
{"formula": "Sr6Ni2RuO12", "space_group": "C2/m", "property": "relaxed structure and formation energy", "method": {"name": "r²SCAN+U (U = 2.4 eV on Ni)", "program": "dft", "known_error": "On oxides and halides with a U in our tests, it missed measured formation enthalpies by 0.03 eV per atom and volumes by 1% on average. Its competing phases and elements may have used one too. Put on one zero, their energies agreed within 0.13 meV per atom in nine of ten, but about one magnetic run in fifty ended in another state."}, "notes": ["A learned potential took the relaxation's first steps, and DFT finished it. No distortion of lower symmetry was looked for, except any that an order of spins or orbitals brings, so the crystal may be unstable against one.", "The hull is built from a list of measured and predicted phases of these elements, in the same method. Most of those were relaxed by a learned potential and then loosely by DFT, which in a few left the potential's cell as it was.", "The energies of the metals with a U, and of O₂, F₂ and Cl₂, each have a shift that is fitted to measured formation enthalpies.", "The states at the Fermi level are averaged over about 0.1 eV.", "A label such as Sr1 counts that element's sites, in the structure's order.", "The formation energy is relative to fcc Sr (ferromagnetic in r²SCAN, unlike the real metal; the moments lower that metal by about 8 meV per Sr atom), Ni's fitted energy, hcp Ru and O₂'s fitted energy.", "Our list of phases has no other structure of this formula, so none was compared.", "The calculation leaves out spin–orbit coupling, which is strong on Ru, and can change or remove the moments, and with them the order and any gap.", "r²SCAN+U can choose the wrong magnetic order, or give one to a crystal that really has none."], "caution": "Some of these results are doubtful; see the notes after them.", "structure": {"cell": {"a": 16.412, "b": 5.445, "c": 6.787, "beta": 113.7}, "sites": [["Sr", "4i", 0.1246, 0, 0.7183], ["Sr", "4i", 0.2189, 0, 0.2855], ["Sr", "4i", 0.4515, 0, 0.7078], ["Ni", "4i", 0.3324, 0, 0.9997], ["Ru", "2a", 0, 0, 0], ["O", "4e", 0.25, 0.25, 0], ["O", "4i", 0.0537, 0, 0.3189], ["O", "4i", 0.2818, 0, 0.6859], ["O", "4i", 0.3859, 0, 0.3141], ["O", "8j", 0.0815, 0.248, 0.9995]], "relaxed_in": "r²SCAN+U (U = 2.4 eV on Ni)", "before_relaxation": {"source": "a guess, made by putting other elements into another crystal's structure, and relaxing or resizing it with learned potentials", "space_group": "C2/m", "cell": {"a": 16.327, "b": 5.432, "c": 6.775, "beta": 113.62}, "sites": [["Sr", "4i", 0.1248, 0, 0.7191], ["Sr", "4i", 0.2187, 0, 0.285], ["Sr", "4i", 0.4513, 0, 0.7094], ["Ni", "4i", 0.3327, 0, 0.9999], ["Ru", "2a", 0, 0, 0], ["O", "4e", 0.25, 0.25, 0], ["O", "4i", 0.0534, 0, 0.3168], ["O", "4i", 0.2818, 0, 0.6874], ["O", "4i", 0.3851, 0, 0.3129], ["O", "8j", 0.0833, 0.2523, 0.9987]]}}, "values": {"formation_energy_eV_per_atom": -2.333, "energy_above_hull_meV_per_atom": 1, "band_gap_eV": 0.0, "states_at_fermi_level_per_eV_per_atom": 0.29, "unenhanced_sommerfeld_coefficient_mJ_per_K2_per_mol_of_atoms": 0.68, "density_g_per_cm3": 5.6, "volume_Å3_per_atom": 13.22, "magnetic_order": "ferromagnetic", "kind_of_order_is_decided_in_this_method": false, "net_moment_μB_per_formula_unit": 4.0, "dimensions_of_bonding": 3, "is_polar": false, "nearest_neighbours_Å": {"Ru–O": 1.9, "Ni–O": 1.92, "Sr–O": 2.45}, "neighbours": {"Sr1, Sr2 and Sr3": "9 O at 2.45 to 2.83 Å", "Ni": "6 O (2 at 1.92, 2 at 1.95 and 2 at 1.97 Å) [NiO₆ octahedron]", "Ru": "6 O (4 at 1.90 and 2 at 1.98 Å) [RuO₆ octahedron]", "O1": "2 Ni at 1.92 Å (180° apart) and 4 Sr (2 at 2.57 and 2 at 2.58 Å)", "O2": "1 Ru at 1.98 Å and 5 Sr at 2.48 to 2.83 Å", "O3 and O4": "1 Ni at 1.95 Å and 5 Sr at 2.45 to 2.73 Å", "O5": "1 Ru at 1.90 Å, 1 Ni at 1.97 Å (Ru–O–Ni 179°) and 4 Sr (2 at 2.64, 1 at 2.65 and 1 at 2.68 Å)"}, "shortest_distances_of_other_pairs_Å": {"Sr–Ni": 3.17, "Sr–Ru": 3.27, "Sr–Sr": 3.52, "Ni–Ni": 3.84, "Ni–Ru": 3.87}, "lowest_mixture_of_other_formulas": [{"formula": "Sr4NiRuO8", "space_group": "Cmmm", "share_of_atoms": 0.667, "formation_energy_eV_per_atom": -2.398, "structure_is_by_analogy": true}, {"formula": "Sr4Ni3O9", "space_group": "P321", "share_of_atoms": 0.254, "formation_energy_eV_per_atom": -2.105, "structure_is_from": "the Materials Project"}, {"formula": "SrO2", "space_group": "C2/c", "share_of_atoms": 0.048, "formation_energy_eV_per_atom": -2.196, "structure_is_from": "OQMD"}, {"formula": "SrO", "space_group": "Fm-3m", "share_of_atoms": 0.032, "formation_energy_eV_per_atom": -3.05, "structure_is_from": "the Materials Project"}], "energy_above_that_mixture_meV_per_atom": 1}, "notes_on_the_results": {"notes": ["Through its 9 O, Sr1 shares faces with 5 Sr, 3 Ni and 1 Ru, edges with 4 Sr, and corners with 8 Sr and 1 Ru. Through its 9 O, Sr2 shares faces with 5 Sr, 3 Ni and 1 Ru, edges with 4 Sr, and corners with 8 Sr and 1 Ni. Through its 9 O, Sr3 shares faces with 5 Sr, 2 Ni and 2 Ru, edges with 4 Sr, and corners with 8 Sr and 1 Ni. Through its 6 O, Ni shares faces with 8 Sr, and corners with 2 Sr, 2 Ni (Ni–O–Ni 180°) and 2 Ru. Through its 6 O, Ru shares faces with 8 Sr, and corners with 2 Sr and 4 Ni.", "The SrO₂ in the mixture lies 9 meV per atom below a measured form, which is in space group I4/mmm (COD 1010114).", "The relaxed crystal is itself among the listed phases, one built by analogy with a form of Sr₆RuIr₂O₁₂.", "The magnetic order is undecided, since the lowest states are too close to rank with confidence.", "Occupations of the d shells' natural orbitals, out of 1 for each spin, with U = 2.4 eV on Ni: Ni, majority 1.00 × 3, 0.89, 0.74 and minority 1.00, 0.99 × 2, 0.32, 0.22.", "The electrons with a U may settle in several states, and this is the lowest that a search found in this cell.", "The crystal comes out as a metal with its U, which suits insulators: a U favours moments, and an order of charges or orbitals that would open a gap can be missed."]}, "run_times": {"relaxation_and_ground_state": ["The learned potential PET-OMat, first guess at the structure, which DFT may not use (21 atoms): 11 s on 4 vCPUs (AMD EPYC).", "r²SCAN+U single point, 6 runs (21 atoms, spin-polarised): from 15 s (24 k-points, light settings) to 32 s (32 k-points) on 4 vCPUs (AMD EPYC), summing to 2.4 min.", "r²SCAN+U single point, 25 runs: from 8 s (21 atoms, 120 k-points, light settings) to 8.6 min (84 atoms, 90 k-points, spin-polarised) on 16 vCPUs (AMD EPYC), summing to 23 min.", "r²SCAN+U search for the lowest filling of the orbitals, 3 runs (21 atoms, 9 k-points, spin-polarised, light settings): 21 to 71 s each on 4 vCPUs (AMD EPYC), summing to 2.1 min.", "r²SCAN+U relaxation, 2 runs (spin-polarised): 37 s (21 atoms, 144 k-points, 6 steps) and 5.7 min (84 atoms, 50 k-points, 7 steps) on 16 vCPUs (AMD EPYC).", "r²SCAN+U single point with band energies, 3 runs (21 atoms, 360 k-points, spin-polarised): from 40 s (bands at 38 k-points) to 72 s (bands at 237 k-points) on 16 vCPUs (AMD EPYC), summing to 2.5 min.", "Together these used 8.8 vCPU-hours."]}}